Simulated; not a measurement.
{"formula": "KCuFe(PO4)2", "space_group": "P2_1/c", "property": "refractive index and optical absorption", "method": {"name": "r²SCAN+U by independent particles, moved to HSE06's gap, without excitons, local fields, phonons or spin–orbit coupling", "program": "dft", "known_error": "We have no test on magnets, and in our tests on 54 other crystals with direct gaps over 1.2 eV, it missed the refractive index measured below the gap by 3% on average."}, "notes": ["The onsets share the error of HSE06's gap. In our tests on 44 magnetic insulators of 3d metals, HSE06 missed the measured gap, mostly an edge of absorption, by 0.7 eV on average, and was usually too wide.", "The remaining notes are on the crystal's structure and ground state.", "r²SCAN+U can choose the wrong magnetic order, or give one to a crystal that really has none."], "caution": "Some of these results are doubtful; see the notes after them.", "structure": {"cell": {"a": 7.996, "b": 9.937, "c": 9.095, "beta": 116.24}, "sites": [["K", "4e", 0.1562, 0.1364, 0.0743], ["Cu", "4e", 0.4197, 0.1211, 0.552], ["Fe", "4e", 0.2289, 0.6257, 0.2432], ["P", "4e", 0.12, 0.5865, 0.8503], ["P", "4e", 0.487, 0.159, 0.8578], ["O", "4e", 0.0314, 0.5142, 0.2545], ["O", "4e", 0.0999, 0.7068, 0.7389], ["O", "4e", 0.1021, 0.6304, 0.0035], ["O", "4e", 0.3134, 0.521, 0.8966], ["O", "4e", 0.3428, 0.2349, 0.8931], ["O", "4e", 0.3445, 0.6144, 0.4894], ["O", "4e", 0.3914, 0.0367, 0.7418], ["O", "4e", 0.4591, 0.7464, 0.759]], "relaxed_in": "r²SCAN+U (U = 2.5 eV on Fe)", "starting_structure": "a measured one from the Crystallography Open Database"}, "values": {"refractive_index_at_long_wavelengths": 1.73, "electronic_permittivity": 2.98, "refractive_index_at_589_nm": 1.76, "refractive_index_at_589_nm_by_polarisation": {"at 7° from a": 1.7, "along b": 1.77, "nearly perpendicular to the ab plane": 1.81}, "birefringence_at_long_wavelengths": 0.09, "birefringence_at_589_nm": 0.104, "abbe_number": 28, "onset_of_direct_absorption_at_1_per_μm_eV": 3.86, "onset_above_band_gap_eV": 0.01, "onset_of_direct_absorption_at_10_per_μm_eV": 4.15, "direct_absorption_at_589_nm_per_μm": 0, "efficiency_of_an_ideal_solar_cell_0.5_μm_thick_by_direct_absorption_percent": 0.1}, "ground_state": {"method": "r²SCAN+U", "program": "dft", "energy_above_hull_meV_per_atom": 0, "magnetic_order": "antiferromagnetic"}, "notes_on_the_results": {"notes": ["Every transition is moved up by 2.12 eV, which makes the least direct gap 3.86 eV, as in HSE06. That is also its band gap, to within 0.02 eV.", "The transition across r²SCAN+U's least direct gap is weak: its Kane energy 2|p|²/m is 0.02 eV, as a mean over polarisations. Several states lie at each end, and the Kane energy is summed over those at one end. No transition at that point up to 3.0 eV higher has a mean Kane energy of 1 eV.", "Up to 11 eV, the mean ε₂, smoothed by 0.1 eV, has peaks of 1.0 at 4.7 eV and 2.0 at 5.5 eV.", "The shift exceeds the gap that it corrects, so the strength of the absorption near the edge is uncertain. Where that absorption is strong, the index is uncertain too, even at long wavelengths. In a magnet one shift for all transitions is crude, and those within an ion's own shell, which colour many such crystals, are missing.", "The remaining notes are on the crystal's structure and ground state.", "The crystal has moments on Cu, which has no U, and in our tests on such compounds the gap in r²SCAN+U was typically a third of HSE06's."]}, "run_times": {"this_property": ["HSE06 single point with band energies (104 atoms, 4 k-points, bands at 2 k-points, spin-polarised): 2.8 min on 32 vCPUs (AMD EPYC).", "r²SCAN+U single point with independent-particle optics (104 atoms, 36 k-points, 18-point k-mesh for the optics, 735 bands, k·p interpolation between the k-points, spin-polarised): 6.3 min on 16 vCPUs (AMD EPYC).", "r²SCAN+U single point with independent-particle optics (104 atoms, 36 k-points, 1 k-point for the optics, 181 empty bands, spin-polarised): 13 min on 16 vCPUs (AMD EPYC).", "Together these used 6.6 vCPU-hours."]}}